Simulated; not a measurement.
{"material": "Al0.67Sc0.33N with B on 16.7% of the cation sites, as a (0001) film at +1% biaxial strain", "wanted": "its permittivity, stiffness and piezoelectric constants", "series": ["Wurtzites with 8 B on cation sites, in a cell of 48 formula units, as a film at +1% strain: the host changes", "Al0.67Sc0.33N with n B on cation sites, in a cell of 48 formula units, as a film at +1% strain: the number n changes", "Al0.67Sc0.33N with 8 B on cation sites, in a cell of 48 formula units, as a film: the strain changes", "Al0.67Sc0.33N with 8 X on cation sites, in a cell of 48 formula units, as a film at +1% strain: the element X changes"], "method": "Plane-wave PAW DFT in our DFT code, at 0 K, in a neutral periodic cell of 48 formula units, Al24Sc16B8N48, with a smooth cutoff centred at 570 eV (510 in HSE06). Structures were searched with the learned potential PET-MAD, and relaxed on the forces of r²SCAN+rVV10. The cations are in one fixed quasi-random arrangement. The film is a bulk cell with no surfaces, whose plane is held at this strain from the same composition's stress-free wurtzite phase (positive is tensile). Its height is free. Values in r²SCAN, PBEsol and LDA are each relaxed again in that functional, on its own lattice. Gaps are between the last filled and the first empty level on four k-points that include Γ, after a search for lower electronic states, and HSE06's are on the r²SCAN+rVV10 structures. Optical permittivities and Born charges are by perturbation theory, on k-points that our DFT code refines. The ions' harmonic response, the stiffness and the Berry phases are by finite differences on the k-point (¼, ¼, ¼).", "definitions": "Permittivities are relative and at fixed strain, stiffnesses are at fixed field, and piezoelectric constants are the proper ones. All are those of one domain, with no part from moving walls, hopping defects or a change of phase. Axis 3 is c, from a cation to the anion that it bonds along c, and the tensors are averaged about it. d33f = e33/C33 and e31f = e31 − e33·C13/C33 are a clamped film's, kt² = e33²/(e33² + ε₀·ε33·C33), and the sound speed is the longitudinal one at open circuit. Stiffnesses are the slopes of the stress in the strained state, and C13 is that of σ3. The effective polar frequency is that at which one vibration with all the Born charges' strength would give the ions' part of the permittivity. The shifts are means along axis 3, for a field or a strain along it, and linearity is tested only there. Coordinations are Hoppe's effective ones.", "known_errors": ["Mean errors of r²SCAN+rVV10 against measurements at room temperature, with marks that were set beforehand: undoped wurtzites' stiffness, 5% on 15 values (mark 10%); undoped wurtzites' piezoelectric constants, 17% on 6 values (mark 20%); undoped wurtzites' static permittivity, 8% on 5 values (mark 15%); AlScN's stiffness, 5% on 14 values (mark 10%) and 8% on 6 changes with doping (mark 50%); AlScN's piezoelectric constants e, 10% on 11 values (mark 20%) and 22% on 2 changes with doping (mark 50%); AlScN's piezoelectric constants d, 13% on 7 values (mark 30%); d33 in wurtzite alloys other than AlScN, 57% on 4 values (mark 30%), which misses; their gain in d33, 37% on 6 changes with doping (mark 50%); AlN alloys' coupling, 36% on 7 values (mark 30%) and 65% on 2 changes with doping (mark 50%), which misses; AlN alloys' sound speed, 6% on 5 values (mark 7%) and 20% on 3 changes with doping (mark 50%); AlN alloys' static permittivity, 19% on 8 values (mark 20%); wurtzites' optical permittivity, 12% on 11 values (mark 10%) and 37% on 5 changes with doping (mark 50%), which misses.", "For AlN and its alloys alone, the sizes were off by these amounts: static permittivity −35 to +15% (9 values); constants e −13 to +24% (14 values); constants d −22 to +28% (9 values); coupling −4 to +94% (7 values); stiffness −16 to +14% (19 values); optical permittivity −6 to −3% (3 values).", "Most alloys' measured values are films' or resonators', and laboratories differ by up to about half, so that error may not all be the method's. Strained films, GaN's piezoelectric constants and hosts other than AlN, GaN and ZnO weren't checked against measurements.", "Against denser k-meshes, in three alloys, the semilocal permittivities, stiffnesses and e33 moved by 0.2% at most, and the shears' e by under 2%.", "In 8 polar cells VASP, along our DFT code's patterns of shifts, differed on average by 12.6% in the ions' part of ε33, 1.2% in e33 and 0.3% in C33.", "In 12 nitride alloys, the standard deviation between two or three quasi-random arrangements was 0 to 8% in e33, 1 to 12% in d33f and 0 to 5% in ε33."], "phases": {"wurtzite": {"static_permittivity_33": {"r²SCAN+rVV10": 17.23, "r²SCAN": 17.12, "PBEsol": 19.28, "LDA": 19.05}, "static_permittivity_11": {"r²SCAN+rVV10": 11.1, "r²SCAN": 11.13, "PBEsol": 11.86, "LDA": 11.7}, "optical_permittivity_33": {"r²SCAN+rVV10": 5.41, "r²SCAN": 5.38, "PBEsol": 5.99, "LDA": 5.97}, "optical_permittivity_11": {"r²SCAN+rVV10": 5.29, "r²SCAN": 5.26, "PBEsol": 5.81, "LDA": 5.79}, "e33_C_per_m2": {"r²SCAN+rVV10": 2.66, "r²SCAN": 2.53, "PBEsol": 2.92, "LDA": 3.11}, "e31_C_per_m2": {"r²SCAN+rVV10": -0.53, "r²SCAN": -0.51, "PBEsol": -0.52, "LDA": -0.53}, "e15_C_per_m2": {"r²SCAN+rVV10": -0.24, "r²SCAN": -0.24, "PBEsol": -0.23, "LDA": -0.23}, "d33f_pm_per_V": {"r²SCAN+rVV10": 14.4, "r²SCAN": 13.5, "PBEsol": 18.06, "LDA": 18.56}, "e31f_C_per_m2": {"r²SCAN+rVV10": -2.23, "r²SCAN": -2.08, "PBEsol": -2.6, "LDA": -2.8}, "thickness_coupling_kt2_percent": {"r²SCAN+rVV10": 20.1, "r²SCAN": 18.4, "PBEsol": 23.6, "LDA": 25.5}, "C33_GPa": {"r²SCAN+rVV10": 185, "r²SCAN": 187, "PBEsol": 162, "LDA": 167}, "C11_GPa": {"r²SCAN+rVV10": 266, "r²SCAN": 265, "PBEsol": 248, "LDA": 258}, "C12_GPa": {"r²SCAN+rVV10": 137, "r²SCAN": 133, "PBEsol": 132, "LDA": 140}, "C13_GPa": {"r²SCAN+rVV10": 118, "r²SCAN": 116, "PBEsol": 115, "LDA": 123}, "C44_GPa": {"r²SCAN+rVV10": 100, "r²SCAN": 99, "PBEsol": 94, "LDA": 99}, "sound_speed_along_c_km_per_s": {"r²SCAN+rVV10": 8.33, "r²SCAN": 8.31, "PBEsol": 7.95, "LDA": 8.08}, "gap_eV": {"r²SCAN+rVV10": 2.35, "r²SCAN": 2.32, "PBEsol": 2.04, "LDA": 2.01, "HSE06": 3.19}, "lattice_constants_A": {"r²SCAN+rVV10": [3.25, 4.812], "r²SCAN": [3.253, 4.833], "PBEsol": [3.255, 4.783], "LDA": [3.231, 4.725]}, "what_explains_them_in_r²SCAN+rVV10": {"c_over_a": 1.48, "mean_u": 0.41, "least_and_most_buckling_of_a_column_A": [-0.12, 0.78], "volume_per_cation_site_A3": 22.01, "density_g_per_cm3": 3.341, "by_element": {"Al": {"coordination": 3.9, "bond_A": 1.899, "bader_charge_e": 2.49, "born_charge_11_33_e": [2.65, 2.79], "shift_against_N_pm_per_MV_per_cm": 0.36, "shift_against_N_pm_per_percent_of_strain": 1.28}, "Sc": {"coordination": 4.2, "bond_A": 2.104, "bader_charge_e": 1.9, "born_charge_11_33_e": [3.18, 3.44], "shift_against_N_pm_per_MV_per_cm": 0.72, "shift_against_N_pm_per_percent_of_strain": 1.99}, "B": {"coordination": 2.9, "bond_A": 1.504, "bader_charge_e": 2.25, "born_charge_11_33_e": [2.46, 2.3], "shift_against_N_pm_per_MV_per_cm": 0.26, "shift_against_N_pm_per_percent_of_strain": 0.23}, "N": {"coordination": 2.7, "bond_A": 1.765, "bader_charge_e": -2.25, "born_charge_11_33_e": [-2.8, -2.93]}}, "mean_stress_in_the_plane_GPa": 1.1, "effective_polar_frequency_11_33_per_cm": [585, 425], "ions'_part_of_the_permittivity_33": {"linear": 11.82, "between fields of ±1 MV/cm": 11.78}, "with_the_ions_clamped": {"e33_C_per_m2": -0.4, "C33_GPa": 385}, "ions'_part_of_e33_C_per_m2": {"linear": 3.07, "between strains of ±0.5%": 3.07}}}}, "changes": {"from": "Al0.67Sc0.33N with B on 16.7% of the cation sites, as a (0001) film at 0% biaxial strain", "the wurtzite phase's static permittivity along c": {"r²SCAN+rVV10": 0.72, "r²SCAN": 0.57, "PBEsol": 1.24, "LDA": 1.31, "methods_agree_on_the_sign": "yes"}, "the wurtzite phase's e33, in C/m²": {"r²SCAN+rVV10": 0.16, "r²SCAN": 0.15, "PBEsol": 0.21, "LDA": 0.23, "methods_agree_on_the_sign": "yes"}, "the wurtzite phase's d33 with its plane clamped, in pm/V": {"r²SCAN+rVV10": 2.22, "r²SCAN": 2.0, "PBEsol": 3.27, "LDA": 3.15, "methods_agree_on_the_sign": "yes"}, "the wurtzite phase's thickness coupling kt², in %": {"r²SCAN+rVV10": 2.9, "r²SCAN": 2.7, "PBEsol": 3.5, "LDA": 3.4, "methods_agree_on_the_sign": "yes"}, "the wurtzite phase's C33, in GPa": {"r²SCAN+rVV10": -20, "r²SCAN": -20, "PBEsol": -21, "LDA": -20, "methods_agree_on_the_sign": "yes"}}, "r²SCAN+rVV10_structure_of_the_wurtzite_phase": {"cell_A": [[9.751, 0.0, 0.0], [0.0, 11.259, 0.0], [0.0, 0.0, 9.623]], "fractional_positions": {"Al": "0.0037 0.0095 0.0026; 0.1772 0.2436 0.0094; 0.0085 0.1694 0.2591; 0.9944 0.0209 0.5109; 0.9985 0.1824 0.7526; 0.1575 0.9261 0.2587; 0.9837 0.4928 0.5171; 0.9969 0.6614 0.7274; 0.1653 0.9260 0.7541; 0.3431 0.1699 0.2747; 0.5114 0.4123 0.2552; 0.5228 0.2502 0.5040; 0.3374 0.5002 0.0202; 0.4993 0.7479 0.0054; 0.5279 0.9187 0.2681; 0.5236 0.7423 0.5218; 0.5090 0.9107 0.7478; 0.8423 0.2382 0.9964; 0.6797 0.1657 0.2650; 0.8337 0.2624 0.5028; 0.6791 0.1592 0.7332; 0.8440 0.9244 0.2730; 0.6876 0.4870 0.5158; 0.8433 0.9193 0.7383", "Sc": "0.1517 0.4184 0.2239; 0.0061 0.4834 0.9308; 0.1519 0.7529 0.9979; 0.1319 0.7555 0.4874; 0.3432 0.0049 0.0000; 0.5136 0.2574 0.9840; 0.3486 0.9902 0.4861; 0.3271 0.1759 0.7104; 0.5122 0.4257 0.7374; 0.3400 0.6801 0.2505; 0.3269 0.4867 0.4742; 0.3203 0.6594 0.7390; 0.6813 0.9944 0.9987; 0.8309 0.4271 0.2149; 0.8322 0.7428 0.9829; 0.6955 0.6716 0.2676", "B": "0.1048 0.2828 0.5179; 0.1668 0.4188 0.6972; 0.9950 0.6838 0.2156; 0.6876 0.9569 0.5275; 0.7933 0.3796 0.7778; 0.6120 0.5284 0.0113; 0.8047 0.6897 0.5693; 0.6525 0.6928 0.7843", "N": "0.9994 0.0080 0.2033; 0.1777 0.2282 0.2032; 0.0090 0.1884 0.4596; 0.1318 0.3981 0.4460; 0.0056 0.0160 0.7024; 0.1396 0.2823 0.6693; 0.0123 0.1712 0.9456; 0.1837 0.4083 0.9999; 0.9874 0.5539 0.1990; 0.1346 0.7516 0.2301; 0.9458 0.6590 0.5323; 0.1445 0.9317 0.4514; 0.0450 0.4940 0.7090; 0.1519 0.7644 0.7096; 0.9960 0.6618 0.9192; 0.1621 0.9296 0.9527; 0.3470 0.9917 0.2345; 0.5100 0.2482 0.2066; 0.3598 0.1697 0.4699; 0.5230 0.4171 0.4562; 0.3410 0.9844 0.7049; 0.5200 0.2479 0.7059; 0.3320 0.1760 0.9324; 0.5072 0.4469 0.9564; 0.3450 0.4967 0.2300; 0.5241 0.7628 0.2006; 0.3447 0.6805 0.4749; 0.5549 0.9034 0.4670; 0.3047 0.4729 0.6909; 0.5243 0.7354 0.7181; 0.3353 0.6634 0.9777; 0.5102 0.9012 0.9408; 0.6811 0.0025 0.2110; 0.8448 0.2411 0.1916; 0.6822 0.1807 0.4544; 0.8364 0.4185 0.4335; 0.6745 0.9906 0.6828; 0.8338 0.2606 0.7022; 0.6852 0.1608 0.9308; 0.8266 0.3905 0.9272; 0.6467 0.5122 0.1620; 0.8700 0.7624 0.2035; 0.6848 0.6548 0.4838; 0.8256 0.9431 0.4689; 0.7115 0.4658 0.7026; 0.7900 0.7355 0.7185; 0.6452 0.6477 0.9356; 0.8581 0.9179 0.9320"}}, "run_times": ["one phase's search with PET-MAD, and its r²SCAN+rVV10 relaxations in our DFT code, 2 runs (96 atoms): 191 to 359 s each on 8 vCPUs (AMD EPYC).", "one phase's r²SCAN+rVV10 relaxations in our DFT code as a clamped film, with starts and steps from PET-MAD (96 atoms): 321 s on 8 vCPUs (AMD EPYC).", "r²SCAN+rVV10 relaxations and responses to fields and strains, for 1 phase, in our DFT code (96 atoms): 1,341 s on 16 vCPUs (AMD EPYC).", "the phases relaxed again in r²SCAN, in our DFT code, with steps from PET-MAD (96 atoms): 96 s on 8 vCPUs (AMD EPYC).", "r²SCAN relaxations and responses to fields and strains, for 1 phase, in our DFT code (96 atoms): 608 s on 16 vCPUs (AMD EPYC).", "the phases relaxed again in PBEsol, in our DFT code, with steps from PET-MAD (96 atoms): 60 s on 8 vCPUs (AMD EPYC).", "PBEsol relaxations and responses to fields and strains, for 1 phase, in our DFT code (96 atoms): 372 s on 16 vCPUs (AMD EPYC).", "the phases relaxed again in LDA, in our DFT code, with steps from PET-MAD (96 atoms): 85 s on 8 vCPUs (AMD EPYC).", "LDA relaxations and responses to fields and strains, for 1 phase, in our DFT code (96 atoms): 328 s on 16 vCPUs (AMD EPYC).", "HSE06 single points in our DFT code, with a search for lower electronic states (96 atoms): 10 s on one H200."]}